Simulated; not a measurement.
{"formula": "HfPtCuAl", "space_group": "F-43m", "property": "relaxed structure and formation energy", "method": {"name": "r²SCAN", "program": "dft", "known_error": "On alloys and other crystals with few anions or none in our tests, it missed measured formation enthalpies by 0.05 eV per atom and volumes by 1.5% on average. Its competing phases and elements may have used any of our builds. Put on one zero, their energies agreed within 0.13 meV per atom in nine of ten, but about one magnetic run in fifty ended in another state."}, "notes": ["A learned potential took the relaxation's first steps, and DFT finished it. No distortion of lower symmetry was looked for, except any that an order of spins or orbitals brings, so the crystal may be unstable against one.", "The values with spin–orbit coupling rest on a further run, with no atom moved. All the others leave it out.", "The hull is built from a list of measured and predicted phases of these elements, in the same method. Most of those were relaxed by a learned potential and then loosely by DFT, which in a few left the potential's cell as it was.", "In our tests the cohesive energies of 22 transition metals missed by 0.4 eV per atom on average, and a compound carries its elements' errors in proportion.", "The states at the Fermi level are averaged over about 0.1 eV.", "The formation energy is relative to hcp Hf, fcc Pt, fcc Cu and fcc Al.", "Our list of phases has no other structure of this formula, so none was compared."], "structure": {"cell": {"a": 6.298}, "sites": [["Hf", "4a", 0, 0, 0], ["Pt", "4c", 0.25, 0.25, 0.25], ["Cu", "4d", 0.75, 0.75, 0.75], ["Al", "4b", 0.5, 0.5, 0.5]], "relaxed_in": "r²SCAN", "before_relaxation": {"source": "a calculated one from the Open Quantum Materials Database", "space_group": "F-43m", "cell": {"a": 6.331}, "sites": [["Hf", "4a", 0, 0, 0], ["Pt", "4c", 0.25, 0.25, 0.25], ["Cu", "4d", 0.75, 0.75, 0.75], ["Al", "4b", 0.5, 0.5, 0.5]]}}, "values": {"formation_energy_eV_per_atom": -0.792, "energy_above_hull_meV_per_atom": 47, "cohesive_energy_eV_per_atom": 5.67, "band_gap_eV": 0.0, "states_at_fermi_level_per_eV_per_atom": 0.33, "unenhanced_sommerfeld_coefficient_mJ_per_K2_per_mol_of_atoms": 0.77, "density_g_per_cm3": 12.34, "volume_Å3_per_atom": 15.62, "magnetic_order": "none", "formation_energy_with_spin_orbit_eV_per_atom": -0.791, "band_gap_with_spin_orbit_eV": 0.0, "states_at_fermi_level_with_spin_orbit_per_eV_per_atom": 0.32, "dimensions_of_bonding": 3, "is_polar": false, "nearest_neighbours_Å": {"Hf–Cu": 2.73, "Hf–Pt": 2.73, "Pt–Al": 2.73}, "neighbours": {"Hf": "4 Pt at 2.73 Å, 4 Cu at 2.73 Å and 6 Al at 3.15 Å", "Pt": "4 Hf at 2.73 Å, 4 Al at 2.73 Å and 6 Cu at 3.15 Å", "Cu": "4 Hf at 2.73 Å, 4 Al at 2.73 Å and 6 Pt at 3.15 Å", "Al": "4 Pt at 2.73 Å, 4 Cu at 2.73 Å and 6 Hf at 3.15 Å"}, "lowest_mixture_of_other_formulas": [{"formula": "HfPtAl", "space_group": "P-62c", "share_of_atoms": 0.667, "formation_energy_eV_per_atom": -1.118, "structure_is_from": "the Materials Project"}, {"formula": "Cu5Al", "space_group": "P-62m", "share_of_atoms": 0.167, "formation_energy_eV_per_atom": -0.137, "structure_is_from": "Alexandria"}, {"formula": "HfPtCu4", "space_group": "F-43m", "share_of_atoms": 0.167, "formation_energy_eV_per_atom": -0.426, "structure_is_from": "Alexandria"}], "energy_above_that_mixture_meV_per_atom": 47}, "notes_on_the_results": {"notes": ["No lower state came from starting with parallel spins."]}, "run_times": {"relaxation_and_ground_state": ["The learned potential PET-MAD, first guess at the structure, which DFT may not use (4 atoms): 14 s on 4 vCPUs (AMD EPYC).", "r²SCAN single point, 4 runs (4 atoms): from 6 s (8×8×8 k-mesh, light settings) to 8 s (8×8×8 k-mesh, spin-polarised, light settings) on 4 vCPUs (AMD EPYC), summing to 29 s.", "r²SCAN relaxation, 2 runs (4 atoms, 4 steps): 8 s (9×9×9 k-mesh) and 18 s (15×15×15 k-mesh) on 4 vCPUs (AMD EPYC).", "r²SCAN single point with band energies (4 atoms, 9×9×9 k-mesh, bands at 132 k-points): 11 s on 4 vCPUs (AMD EPYC).", "r²SCAN single point with density of states (4 atoms, 13×13×13 k-mesh): 12 s on 4 vCPUs (AMD EPYC).", "r²SCAN+SOC single point with density of states (4 atoms, 13×13×13 k-mesh): 12 s on 16 vCPUs (AMD EPYC).", "Together these used 9.3 vCPU-minutes."]}}